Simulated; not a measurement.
{"formula": "TaVFe2Sb2", "space_group": "Pm", "property": "relaxed structure and formation energy", "method": {"name": "r²SCAN", "program": "dft", "known_error": "On compounds other than oxides and halides in our tests, it missed measured formation enthalpies by 0.06 eV per atom and volumes by 1.6% on average. Its competing phases and elements may have used any of our builds. Put on one zero, their energies agreed within 0.13 meV per atom in nine of ten, but about one magnetic run in fifty ended in another state."}, "notes": ["A learned potential took the relaxation's first steps, and DFT finished it. No distortion of lower symmetry was looked for, except any that an order of spins or orbitals brings, so the crystal may be unstable against one.", "The values with spin–orbit coupling rest on a further run, with no atom moved and the spins started along c. All the others leave it out.", "The hull is built from a list of measured and predicted phases of these elements, in the same method. Most of those were relaxed by a learned potential and then loosely by DFT, which in a few left the potential's cell as it was.", "In our tests the cohesive energies of 22 transition metals missed by 0.4 eV per atom on average, and a compound carries its elements' errors in proportion.", "A label such as Ta1 counts that element's sites, in the structure's order.", "Our list of phases has no other structure of this formula, so none was compared.", "r²SCAN puts the magnetic metals Cr, Fe and Co too low in energy beside many of their compounds, so one that has been made can seem unstable, most of all where that element is among its competing phases. In our tests, the formation energies of CoSb, Co₂P, Zr₂Co, HfCo₂, FeGe, FeSi and Cr₃Si lay about 0.1 to 0.2 eV per atom above measured ones, but those of Pt's alloys with Cr or Fe (CrPt₃, FePt, FePt₃ and Fe₃Pt) lay about as far below.", "r²SCAN's large moments can open a gap in a chalcogenide or pnictide of Fe, Co or Ni that is really a metal, as FeSe is, though a real gap may also be over twice as wide.", "r²SCAN can choose the wrong magnetic order, or give one to a crystal that really has none."], "caution": "Some of these results are doubtful; see the notes after them.", "values": {"formation_energy_eV_per_atom": -0.142, "energy_above_hull_meV_per_atom": 48, "cohesive_energy_eV_per_atom": 4.65, "band_gap_eV": 0.14, "gap_is_direct": false, "least_direct_gap_eV": 0.31, "density_g_per_cm3": 9.7, "volume_Å3_per_atom": 16.75, "magnetic_order": "ferrimagnetic", "kind_of_order_is_decided_in_this_method": true, "net_moment_μB_per_formula_unit": 0.0, "formation_energy_with_spin_orbit_eV_per_atom": -0.139, "band_gap_with_spin_orbit_eV": 0.15, "dimensions_of_bonding": 3, "is_polar": true, "nearest_neighbours_Å": {"Fe–Sb": 2.48, "V–Fe": 2.49, "Ta–Fe": 2.54}, "neighbours": {"Ta1, Ta2, Ta3 and Ta4": "4 Fe at 2.54 to 2.56 Å and 6 Sb at 2.92 to 2.96 Å", "V1, V2, V3 and V4": "4 Fe at 2.49 to 2.55 Å and 6 Sb at 2.89 to 2.94 Å", "Fe1, Fe6 and Fe8": "1 V at 2.49 to 2.51 Å, 4 Sb at 2.53 to 2.59 Å and 3 Ta at 2.54 to 2.56 Å", "Fe2, Fe4 and Fe5": "4 Sb at 2.52 to 2.57 Å, 2 V at 2.50 to 2.53 Å and 2 Ta at 2.54 to 2.56 Å", "Fe3": "4 Sb (1 at 2.48, 1 at 2.52 and 2 at 2.54 Å), 3 V (1 at 2.52 and 2 at 2.54 Å) and 1 Ta at 2.56 Å", "Fe7": "4 Sb (1 at 2.50, 1 at 2.51 and 2 at 2.52 Å) and 4 V (1 at 2.52, 2 at 2.54 and 1 at 2.55 Å)", "Sb1 and Sb6": "4 Fe at 2.51 to 2.57 Å, 2 Ta at 2.92 to 2.95 Å and 4 V at 2.92 to 2.93 Å", "Sb2 and Sb7": "4 Fe at 2.52 to 2.59 Å, 2 V at 2.91 to 2.93 Å and 4 Ta at 2.93 to 2.95 Å", "Sb3": "4 Fe (2 at 2.52 and 2 at 2.53 Å), 5 V (1 at 2.91, 2 at 2.93 and 2 at 2.94 Å) and 1 Ta at 2.95 Å", "Sb4 and Sb8": "4 Fe at 2.48 to 2.56 Å, 3 V at 2.89 to 2.91 Å and 3 Ta at 2.94 to 2.95 Å", "Sb5": "4 Fe (2 at 2.54, 1 at 2.57 and 1 at 2.58 Å), 1 V at 2.92 Å and 5 Ta (4 at 2.93 and 1 at 2.96 Å)"}, "lowest_mixture_of_other_formulas": [{"formula": "TaFeSb", "space_group": "F-43m", "share_of_atoms": 0.5, "formation_energy_eV_per_atom": -0.189, "structure_is_by_analogy": true}, {"formula": "VFe7", "space_group": "I4/mmm", "share_of_atoms": 0.191, "formation_energy_eV_per_atom": -0.08, "structure_is_from": "our own calculations"}, {"formula": "V3Sb4", "space_group": "C2/m", "share_of_atoms": 0.167, "formation_energy_eV_per_atom": -0.247, "structure_is_from": "Alexandria"}, {"formula": "VSb", "space_group": "Cmcm", "share_of_atoms": 0.143, "formation_energy_eV_per_atom": -0.275, "structure_is_from": "the Materials Project"}], "energy_above_that_mixture_meV_per_atom": 48}, "structure": {"cell": {"a": 8.281, "b": 4.146, "c": 12.423, "beta": 109.47}, "sites": [["Ta", "1a", 0, 0, 0], ["Ta", "1a", 0.2502, 0, 0.4991], ["Ta", "1a", 0.5015, 0, 0.0007], ["Ta", "1b", 0.1247, 0.5, 0.7488], ["V", "1a", 0.7513, 0, 0.5008], ["V", "1b", 0.3756, 0.5, 0.2511], ["V", "1b", 0.6272, 0.5, 0.7511], ["V", "1b", 0.876, 0.5, 0.25], ["Fe", "1a", 0.0594, 0, 0.6228], ["Fe", "1a", 0.3145, 0, 0.1272], ["Fe", "1a", 0.5661, 0, 0.6255], ["Fe", "1a", 0.814, 0, 0.1279], ["Fe", "1b", 0.188, 0.5, 0.3728], ["Fe", "1b", 0.4405, 0.5, 0.8739], ["Fe", "1b", 0.687, 0.5, 0.3751], ["Fe", "1b", 0.9344, 0.5, 0.8739], ["Sb", "1a", 0.1259, 0, 0.2499], ["Sb", "1a", 0.3788, 0, 0.7491], ["Sb", "1a", 0.6264, 0, 0.2525], ["Sb", "1a", 0.872, 0, 0.7485], ["Sb", "1b", 0.2516, 0.5, 0.0018], ["Sb", "1b", 0.5037, 0.5, 0.5007], ["Sb", "1b", 0.7511, 0.5, 0.0015], ["Sb", "1b", 0.9964, 0.5, 0.497]], "relaxed_in": "r²SCAN", "before_relaxation": {"source": "a calculated one from the Open Quantum Materials Database", "space_group": "Pm", "cell": {"a": 8.295, "b": 4.153, "c": 12.443, "beta": 109.47}, "sites": [["Ta", "1a", 0, 0, 0], ["Ta", "1a", 0.2501, 0, 0.4985], ["Ta", "1a", 0.5015, 0, 0.0012], ["Ta", "1b", 0.1243, 0.5, 0.7484], ["V", "1a", 0.7501, 0, 0.4999], ["V", "1b", 0.3765, 0.5, 0.2515], ["V", "1b", 0.6262, 0.5, 0.75], ["V", "1b", 0.8753, 0.5, 0.2499], ["Fe", "1a", 0.0577, 0, 0.6219], ["Fe", "1a", 0.3153, 0, 0.1281], ["Fe", "1a", 0.5655, 0, 0.6243], ["Fe", "1a", 0.8139, 0, 0.1286], ["Fe", "1b", 0.1877, 0.5, 0.372], ["Fe", "1b", 0.4406, 0.5, 0.8735], ["Fe", "1b", 0.6864, 0.5, 0.3746], ["Fe", "1b", 0.9336, 0.5, 0.8735], ["Sb", "1a", 0.1257, 0, 0.2498], ["Sb", "1a", 0.3792, 0, 0.7485], ["Sb", "1a", 0.627, 0, 0.2538], ["Sb", "1a", 0.8702, 0, 0.7475], ["Sb", "1b", 0.2518, 0.5, 0.0024], ["Sb", "1b", 0.5045, 0.5, 0.4998], ["Sb", "1b", 0.7512, 0.5, 0.0019], ["Sb", "1b", 0.9942, 0.5, 0.4956]]}}, "notes_on_the_results": {"notes": ["The formation energy is relative to bcc Ta, bcc V, ferromagnetic bcc Fe and rhombohedral Sb.", "The band gap is indirect, from the zone-boundary point k = (0, 0, 0.5) to the zone-boundary point k = (0, 0.5, 0.5). Both edges of the gap belong to the spin of the positive moments. The least direct gap within one spin lies at a point near k = (0.01, 0.5, 0.39). Here k is in the reciprocal axes of the conventional cell.", "Spin–orbit coupling changes the gap by at most a third, and on average narrows the direct gaps by under a third of the least one, so the bands are taken not to be inverted by it. Its band edges weren't searched for again with spin–orbit coupling, so its gap with that may be too wide."]}, "run_times": {"relaxation_and_ground_state": ["The learned potential PET-OMat, first guess at the structure, which DFT may not use (24 atoms): 7 s on 4 vCPUs (Intel Xeon).", "r²SCAN single point (24 atoms, 24 k-points, spin-polarised): 7.1 min on 4 vCPUs (AMD EPYC).", "r²SCAN single point, 49 runs (spin-polarised, light settings): from 95 s (24 atoms, 48 k-points) to 18 min (48 atoms, 24 k-points) on 16 vCPUs, summing to 5.0 h.", "r²SCAN single point (24 atoms, 120 k-points, spin-polarised, light settings): 8.0 min on 32 vCPUs (AMD EPYC).", "r²SCAN relaxation, 2 runs (24 atoms, spin-polarised): 73 s (48 k-points, 5 steps) and 3.5 min (100 k-points, 7 steps) on 16 vCPUs (AMD EPYC).", "r²SCAN single point, 14 runs (spin-polarised): from 27 s (24 atoms, 48 k-points, light settings) to 2.1 min (24 atoms, 120 k-points, light settings) on 16 vCPUs (AMD EPYC), summing to 19 min.", "r²SCAN single point (24 atoms, 48 k-points, light settings): 33 s on 4 vCPUs (AMD EPYC).", "r²SCAN single point, with its SCF unconverged (24 atoms, 120 k-points, spin-polarised, light settings): 11 min on 16 vCPUs (AMD EPYC).", "r²SCAN single point with band energies, 4 runs (24 atoms, spin-polarised): from 46 s (30 k-points, bands at 17 k-points) to 3.1 min (120 k-points, bands at 117 k-points) on 16 vCPUs (AMD EPYC), summing to 7.5 min.", "r²SCAN+SOC single point with band energies (24 atoms, 30 k-points, bands at 17 k-points): 2.5 min on 16 vCPUs (AMD EPYC).", "Together these used 97 vCPU-hours."]}}